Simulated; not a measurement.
{"formula": "La4RhPTe2", "space_group": "P2/m", "property": "orbital make-up of the electronic states", "method": {"name": "r²SCAN+rVV10, with Löwdin's projections of the states", "program": "our DFT code", "known_error": "In our tests on 61 crystals, our DFT code and VASP agreed within 0.05 eV on a centre and 1 point on a share nine times in ten, but another choice of orbitals often changes a share by 10 to 60% of itself, and typically moves a centre by 0.1 eV, or by 0.3 for an early metal's d and 0.7 for a metal's p."}, "notes": ["Our DFT code projects the states on free atoms' orbitals, made orthogonal by Löwdin's method, and our own script averages over energy, so counts and shares are approximate.", "A shell's centre is the mean energy of the middle 80% of its filled states, over all its element's atoms, and its marks are the means around their 10% and 90% points. Its count includes its share of the bonds, so a formally empty shell has one too.", "Energies are from the Fermi level, and states are counted down to −12 eV, or −17 for La 5d, P 3p, Te 5s and Te 5p. A shell may have gaps between its marks, so its centre is a mean and needn't be a level. Weight in a distant band can pull a mark far out, and the centre too.", "Densities of states are of both spins, and are converged to about 5%, except beside narrow peaks and in dips. Those at the Fermi level are averaged over about 0.1 eV, so beside a steep edge they take in its tail.", "The rest of the states lies in shells that aren't named, such as most elements' outer s, or in no orbital, as between the atoms. Most metals' empty p shells aren't projected on, so their neighbours' counts and shares take in part of that weight.", "The d shell of La is wide enough to take in part of the neighbours' states, so its weight in the filled states and at the Fermi level can be too high.", "The f shell of La is empty in the free atom, so its count is mixed in from other states, and its weight in the filled states and at the Fermi level depends much on the projection.", "These states are calculated without spin–orbit coupling, which would split Te 5p."], "values": {"filled_shells": {"La 5d": {"electrons_per_atom": 2.0, "centre_eV": null, "lower_mark_eV": null, "upper_mark_eV": -0.2}, "La 4f": {"electrons_per_atom": 0.2, "centre_eV": -2.26, "lower_mark_eV": -3.9, "upper_mark_eV": -0.6}, "Rh 4d": {"electrons_per_atom": 8.4, "centre_eV": -2.59, "lower_mark_eV": -3.1, "upper_mark_eV": -2.1}, "P 3p": {"electrons_per_atom": 3.8, "centre_eV": -2.62, "lower_mark_eV": -3.5, "upper_mark_eV": -2.1}, "Te 5s": {"electrons_per_atom": 1.6, "centre_eV": -11.71, "lower_mark_eV": -11.9, "upper_mark_eV": -11.4}, "Te 5p": {"electrons_per_atom": 4.4, "centre_eV": -3.41, "lower_mark_eV": -4.3, "upper_mark_eV": -2.1}}, "states_at_the_fermi_level_per_eV_per_atom": 0.81, "mean_states_per_eV_per_atom_in_ranges_from_the_fermi_level": {"−1.5 to 0 eV": 0.18, "−0.3 to 0 eV": 0.57, "0 to 0.3 eV": 0.82, "0 to 1.5 eV": 0.8}, "shares_at_the_fermi_level_percent": {"La 5d": 73, "La 4f": 6, "Rh 4d": 5, "Te 5p": 2, "P 3p": 2, "the rest": 11}, "states_at_the_fermi_level_per_eV_per_atom_of_its_element": {"La 5d": 1.18, "La 4f": 0.1, "Rh 4d": 0.34, "P 3p": 0.12, "Te 5s": 0.009, "Te 5p": 0.073}}, "structure": {"cell": {"a": 7.534, "b": 4.334, "c": 7.827, "beta": 107.56}, "sites": [["La", "2m", 0.2501, 0, 0.7902], ["La", "2n", 0.2399, 0.5, 0.2171], ["Rh", "1a", 0, 0, 0], ["P", "1e", 0.5, 0.5, 0], ["Te", "1f", 0, 0.5, 0.5], ["Te", "1g", 0.5, 0, 0.5]], "relaxed_in": "r²SCAN+rVV10", "starting_structure": "a calculated one from the Alexandria database"}, "ground_state": {"method": "r²SCAN+rVV10", "program": "our DFT code", "energy_above_hull_meV_per_atom": 64, "magnetic_order": "none"}, "notes_on_the_results": {"notes": ["Part of La 5d lies far down, among the s bands, which pull its lower mark down to −6.8 eV, and can pull its centre too, which comes out at −2.72 eV, so neither is given as a value.", "Within 1.5 eV of the Fermi level the density of states, per eV and atom and averaged over about 0.1 eV, is highest (1.35) at the upper end of that range. Unaveraged, it is under 0.002, as in a gap or a very light band, from about −1.28 to −0.73 eV."]}, "run_times": {"this_property": ["Our DFT code, r²SCAN+rVV10 single point with density of states (8 atoms, 200 k-points, 1,215-point k-mesh for the density of states): 37 s on 16 vCPUs (AMD EPYC)."]}}